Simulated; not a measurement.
{"formula": "ZrNbBi", "space_group": "I4/mmm", "property": "optical response and colour of a metal", "method": {"name": "r²SCAN", "program": "dft", "known_error": "In our tests on 21 metals, its reflectance near 633 nm missed the measured one by 4 percentage points in the median, but by 19 to 28 in copper, TiN and AuAl₂, and in an earlier test by 38 in VN."}, "notes": ["The spectrum is that of independent particles, without local fields or spin–orbit coupling. The free electrons' damping isn't calculated, but taken as 0.1 eV. The transitions between bands are smeared by 0.1 eV, and their lifetimes, which would smooth peaks and dips, are left out.", "A reflectance is a flat surface's at normal incidence, and the colour is that of its mirror reflection in daylight. They and ε are means over polarisations. The film is free-standing and has that mean ε, and the sunlight is AM1.5G. The sphere is far smaller than the wavelength, and a value for a range is a mean over photon energy.", "The lowest plasmon is taken as the first energy at which ε₁ rises through zero with an ε₂ under 2, or under 5 if that zero is sharp. The strongest peak of energy loss can lie far higher. Over 8 eV ε₁ often grazes zero, so the plasmon can be many eV wide, and another zero could have counted. Its energy hasn't been tested against measurement."], "values": {"unscreened_plasma_energy_of_free_electrons_eV": 3.08, "least_unscreened_plasma_energy_over_polarisations_eV": 2.42, "polarisation_of_plasmon_and_onset": "across c", "lowest_plasmon_eV": 17.92, "interband_onset_eV": null, "reflectance_percent": {"450 nm": 47, "550 nm": 49, "633 nm": 53, "650 nm": 54}, "permittivity_at_633_nm": {"ε1": 1.6, "ε2": 21}, "interband_ε2": {"0.5 eV": 41, "0.75 eV": 30, "1 eV": 31, "1.25 eV": 30, "1.5 eV": 23, "2 eV": 20, "3 eV": 11, "5 eV": 14}, "colour_CIELAB": {"L*": 76, "a*": 0, "b*": 3, "C*": 3}, "sunlight_absorbed_by_an_opaque_piece_percent": 47, "daylight_through_a_10_nm_film_percent": 24, "width_of_hyperbolic_range_eV": 0.0, "absorption_of_a_small_sphere_in_water_um2_per_um3": {"400 to 700 nm": 15, "700 to 1350 nm": 4.8}, "mean_interband_ε2_from_800_to_2500_nm": 30}, "structure": {"cell": {"a": 4.239, "c": 15.014}, "sites": [["Zr", "4e", 0, 0, 0.1559], ["Nb", "4c", 0, 0.5, 0], ["Bi", "4e", 0, 0, 0.3579]], "relaxed_in": "r²SCAN", "starting_structure": "a calculated one from the Alexandria database"}, "ground_state": {"method": "r²SCAN", "program": "dft", "energy_above_hull_meV_per_atom": 44, "magnetic_order": "none"}, "notes_on_the_results": {"notes": ["The free electrons' plasma energy is 3.08 eV (3.4 across c and 2.4 along c). The plasmon is given for light polarised across c, where the crystal conducts best. That polarisation's ε₁ first rises through zero at 0.68 eV, but with an ε₂ of 29 that is too damped to count as a plasmon. The lowest zero that is sharp, or has little loss, is the plasmon at 17.92 eV.", "Up to 8 eV, the mean ε₂ of the transitions between bands has a local peak of 16 at 4.6 eV. For light polarised across c, the ε₂ of the transitions between bands is already over 1 at 0.3 eV, the lowest energy that is looked at, so no onset is given. A clear window, in which it stays under 1 just above the plasmon, is looked for only where the plasmon lies under 5 eV.", "At 633 nm, depending on the polarisation, it reflects 54% across c and 51% along c, a contrast of 3 points.", "The absorption of a small sphere of it in water has no strong, clear peak between 0.5 and 5 eV, but rises to 38 μm² per μm³ by 5 eV. The sphere's plasmon needs ε₁ near −3.5 and a small ε₂.", "From 4.44 eV to 4.91 eV, ε₁ is negative for one polarisation and positive for another, and that is the widest of several such stretches. But to count as hyperbolic it has to be larger in size than ε₂ in both, and no such range is 0.05 eV wide. Within that stretch it comes nearest at 4.65 eV, where ε is 2.7 + 16i across c and −2.5 + 15i along c."]}, "run_times": {"this_property": ["r²SCAN single point with independent-particle optics (6 atoms, 400 k-points, 200-point k-mesh for the optics, 100 bands, k·p interpolation between the k-points): 35 s on 4 vCPUs (AMD EPYC)."]}}